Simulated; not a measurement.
{"formula": "CaSn", "space_group": "I4/mmm", "property": "optical response and colour of a metal", "method": {"name": "r²SCAN", "program": "dft", "known_error": "In our tests on 21 metals, its reflectance near 633 nm missed the measured one by 4 percentage points in the median, but by 19 to 28 in copper, TiN and AuAl₂, and in an earlier test by 38 in VN."}, "notes": ["The spectrum is that of independent particles, without local fields or spin–orbit coupling. The free electrons' damping isn't calculated, but taken as 0.1 eV. The transitions between bands are smeared by 0.1 eV, and their lifetimes, which would smooth peaks and dips, are left out.", "A reflectance is a flat surface's at normal incidence, and the colour is that of its mirror reflection in daylight. They and ε are means over polarisations. The film is free-standing and has that mean ε, and the sunlight is AM1.5G. The sphere is far smaller than the wavelength, and a value for a range is a mean over photon energy. The dip is the lowest clear local minimum from 390 to 750 nm, and its place is only rough.", "The lowest plasmon is taken as the first energy at which ε₁ rises through zero with an ε₂ under 2, or under 5 if that zero is sharp. The strongest peak of energy loss can lie far higher. Over 8 eV ε₁ often grazes zero, so the plasmon can be many eV wide, and another zero could have counted. Its energy hasn't been tested against measurement."], "structure": {"cell": {"a": 7.077, "c": 8.932}, "sites": [["Ca", "4d", 0, 0.5, 0.25], ["Ca", "4e", 0, 0, 0.2083], ["Sn", "8h", 0.2808, 0.2808, 0]], "relaxed_in": "r²SCAN", "starting_structure": "a calculated one from the Alexandria database"}, "values": {"unscreened_plasma_energy_of_free_electrons_eV": 4.64, "least_unscreened_plasma_energy_over_polarisations_eV": 2.8, "polarisation_of_plasmon_and_onset": "across c", "lowest_plasmon_eV": 12.31, "interband_onset_eV": null, "reflectance_percent": {"450 nm": 46, "550 nm": 51, "633 nm": 55, "650 nm": 56}, "permittivity_at_633_nm": {"ε1": -2.1, "ε2": 16}, "dip_in_reflectance": {"wavelength_nm": 390, "reflectance_percent": 45}, "interband_ε2": {"0.5 eV": 17, "0.75 eV": 17, "1 eV": 24, "1.25 eV": 19, "1.5 eV": 17, "2 eV": 15, "3 eV": 11, "5 eV": 6.5}, "plasmonic_quality_−ε1/ε2_at_633_nm": 0.13, "colour_CIELAB": {"L*": 77, "a*": 3, "b*": 5, "C*": 5}, "sunlight_absorbed_by_an_opaque_piece_percent": 45, "daylight_through_a_10_nm_film_percent": 32, "width_of_hyperbolic_range_eV": 0.0, "absorption_of_a_small_sphere_in_water_um2_per_um3": {"400 to 700 nm": 19, "700 to 1350 nm": 5.4}, "mean_interband_ε2_from_800_to_2500_nm": 19}, "ground_state": {"method": "r²SCAN", "program": "dft", "energy_above_hull_meV_per_atom": 43, "magnetic_order": "none"}, "notes_on_the_results": {"notes": ["The free electrons' plasma energy is 4.64 eV (5.3 across c and 2.8 along c). The plasmon is given for light polarised across c, where the crystal conducts best. With the transitions between bands, the lowest plasmon lies at 12.31 eV, where that polarisation's ε₁ rises through zero and ε₂, with the free electrons' part, is 0.26.", "Up to 8 eV, the mean ε₂ of the transitions between bands has a local peak of 27 at 0.9 eV. For light polarised across c, the ε₂ of the transitions between bands is already over 1 at 0.3 eV, the lowest energy that is looked at, so no onset is given. A clear window, in which it stays under 1 just above the plasmon, is looked for only where the plasmon lies under 5 eV.", "At 633 nm, by axis, ε is −6.1 + 15i across c and 6.0 + 19i along c. Depending on the polarisation, it reflects 58% across c and 49% along c, a contrast of 10 points by the unrounded values.", "The absorption of a small sphere of it in water has no strong, clear peak between 0.5 and 5 eV, but rises to 82 μm² per μm³ by 5 eV. The sphere's plasmon needs ε₁ near −3.5 and a small ε₂.", "From 0.72 eV to 2.73 eV, ε₁ is negative for one polarisation and positive for another, and that is the widest of several such stretches. But to count as hyperbolic it has to be larger in size than ε₂ in both, and no such range is 0.05 eV wide. Within that stretch it comes nearest at 1.04 eV, where ε is −17 + 30i across c and 6.5 + 10i along c.", "The remaining notes are on the crystal's structure and ground state.", "The crystal lies 43 meV per atom above another structure of this formula, one from the Materials Project in space group Cmcm."]}, "run_times": {"this_property": ["r²SCAN single point with independent-particle optics (8 atoms, 7×7×7 k-mesh, 132 bands, k·p interpolation between the k-points): 96 s on 4 vCPUs (Intel Xeon)."]}}